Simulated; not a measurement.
{"formula": "BaPt2Au", "space_group": "R-3m", "property": "Mössbauer parameters", "of": {"nucleus": "197Au"}, "method": {"name": "r²SCAN", "program": "dft", "known_error": "Those of linear gold(I) were 11 to 38% too small, and those of square-planar gold(III) up to 1.9 mm/s off, most of all where the measured one is near zero."}, "notes": ["Spin–orbit coupling is left out, which can move the gradients at and beside Pt and Au. In our tests it moved some heavy elements' by next to nothing, and Bi's in Bi₂Se₃ by over half.", "The line was fitted to shifts from −1.47 to +2.45 mm/s, so one outside that range may be further off."], "structure": {"cell": {"a": 4.664, "c": 16.206}, "sites": [["Ba", "3a", 0, 0, 0], ["Pt", "6c", 0, 0, 0.1818], ["Au", "3b", 0, 0, 0.5]], "relaxed_in": "r²SCAN", "starting_structure": "a calculated one from the Alexandria database"}, "values": {"sites": {"Au": {"isomer_shift_mm_per_s": null, "quadrupole_splitting_mm_per_s": 4.09, "Vzz_1e21_V_per_m2": 38.6, "asymmetry": 0, "Vzz_axis": "along c"}}}, "ground_state": {"method": "r²SCAN", "program": "dft", "energy_above_hull_meV_per_atom": 71, "magnetic_order": "none"}, "notes_on_the_results": {"notes": ["The parameters are for atoms at rest. Velocities are for the γ ray of 77.3 keV. The splitting has the sign of eQVzz, for the ground level's tabulated quadrupole moment Q of +547 mb (Stone, IAEA, INDC(NDS)-0833, 2021).", "At Au the isomer shift comes out as +3.04 mm/s.", "By Löwdin's projections in the DFT code, Au's d orbitals hold 9.62 electrons, and dxy + dx²−y² − (dxz + dyz)/2 − dz² is −0.13, with z along the axis of Vzz. These counts move charge from anions to cations, so they compare only between sites with like neighbours, and to about 0.03 electron. A positive imbalance makes Vzz more positive, but uneven p orbitals, which aren't counted, often outweigh it.", "The isomer shift is against a source in Pt, from the density at the nucleus by a straight line that is fitted to the measured shifts of 12 sites. It misses those by nearly a fifth of their range, so the shift isn't given as a value."]}, "run_times": {"this_property": ["r²SCAN single point with electric field gradients (4 atoms, 12,348 k-points): 77 s on 4 vCPUs (Intel Xeon).", "r²SCAN single point with electric field gradients on a coarser k-mesh as a check (4 atoms, 4,500 k-points): 2.2 min on 4 vCPUs (Intel Xeon).", "r²SCAN single point (4 atoms, 1,960 k-points): 36 s on 4 vCPUs (Intel Xeon).", "Together these used 16 vCPU-minutes."]}}